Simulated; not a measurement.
{"formula": "W2Se3S", "space_group": "P-6m2", "property": "surface energy and band edges", "of": {"face": "(0 0 0 1)", "terminations": ["S, with W at 1.53 Å beneath it as cut", "Se, with W at 1.68 Å, Se at 3.36 Å, Se at 6.61 Å, W at 8.28 Å, Se at 9.96 Å and Se at 13.21 Å beneath it as cut"]}, "method": {"name": "r²SCAN+rVV10 on a slab, with HSE06 for the band edges that are marked so", "program": "dft", "known_error": "In our tests on ten faces, ionisation energies were on average 0.4 eV off in HSE06 and 0.8 in r²SCAN, and up to 1.1 and 1.7 too low (MgO), and seven faces' affinities 0.3 and 0.4 eV off on average, and up to 0.9 and 1.2; the surface energy is untested."}, "notes": ["Layers, chains or molecules can stay where they began, with forces under the limit, so the outer atoms' moves are unsure.", "The cut breaks no bond between nearest neighbours.", "The slab's two sides differ, so its energy and stress are their means, and any pair of numbers is in the order of the terminations.", "The slab is bare and stoichiometric. A learned potential (PET-OMat) chose its cut, and r²SCAN+rVV10 relaxed it from the crystal's own positions, with its middle held. A reconstruction may have been missed.", "The values leave out spin–orbit coupling."], "caution": "The crystal's structure or ground state is in some doubt; see the notes after the results.", "values": {"mean_surface_energy_J_per_m2": 0.2, "cleavage_energy_meV_per_A2": 24.5, "ionisation_energy_eV": [5.15, 5.09], "electron_affinity_eV": [4.53, 4.48], "ionisation_energy_hse06_eV": [5.29, 5.25], "electron_affinity_hse06_eV": [4.37, 4.33], "mean_tensile_surface_stress_averaged_over_directions_N_per_m": 0.0, "outer_atoms_move_out_from_slab_middle_A": [{"S": 0.0}, {"Se": 0.0}]}, "structure": {"cell": {"a": 3.265, "c": 25.983}, "sites": [["W", "1a", 0, 0, 0], ["W", "1b", 0, 0, 0.5], ["W", "2h", "1/3", "2/3", 0.2543], ["Se", "2g", 0, 0, 0.1897], ["Se", "2g", 0, 0, 0.3188], ["Se", "2h", "1/3", "2/3", 0.0646], ["S", "2h", "1/3", "2/3", 0.441]], "relaxed_in": "r²SCAN+rVV10", "starting_structure": "a calculated one from the Alexandria database", "slab": {"atoms": 24, "thickness_A": 52.0, "surface_cell": {"a": 3.27, "b": 3.27, "gamma": 120.0}}}, "ground_state": {"method": "r²SCAN+rVV10", "program": "dft", "energy_above_hull_meV_per_atom": 10, "magnetic_order": "none"}, "notes_on_the_results": {"notes": ["Another cut of this face gives 0.2 J/m², as the mean of its two sides.", "The remaining notes are on the crystal's structure and ground state.", "At its size, the gap in r²SCAN+rVV10 is typically 20 to 40% too narrow, by our tests, and can be under half the real one."]}, "run_times": {"this_property": ["The learned potential PET-OMat, first guess at the structure, which DFT may not use (12 atoms): 13 s on 4 vCPUs (AMD EPYC).", "The learned potential PET-OMat, screening and relaxations of candidate slabs, 2 runs: 1.9 min (at most 197 atoms, 1 face) and 4.4 min (at most 128 atoms, 14 faces) on 16 vCPUs (Intel Xeon).", "r²SCAN+rVV10 single point, 4 runs (24 atoms, 81 k-points, cell with vacuum): 15 to 17 s each on 16 vCPUs (AMD EPYC), summing to 64 s.", "r²SCAN+rVV10 single point, 5 runs (12 atoms): from 5 s (25 k-points, cell with vacuum) to 20 s (162 k-points) on 4 vCPUs (AMD EPYC), summing to 49 s.", "r²SCAN+rVV10 relaxation in a fixed cell, 4 runs (49 k-points, cell with vacuum): from 6 s (12 atoms, 2 steps) to 20 s (24 atoms, 2 steps) on 16 vCPUs (AMD EPYC), summing to 52 s.", "r²SCAN+rVV10 single point with band energies, 2 runs (24 atoms, 81 k-points, bands at 19 k-points, cell with vacuum): 24 to 27 s each on 16 vCPUs (AMD EPYC).", "r²SCAN+rVV10 single point with band energies, 2 runs (12 atoms, bands at 1 k-point): 17 s (128 k-points) and 20 s (162 k-points) on 4 vCPUs (AMD EPYC).", "HSE06 single point with band energies (12 atoms, 128 k-points, bands at 2 k-points): 72 s on 16 vCPUs (AMD EPYC).", "HSE06 single point, 3 runs (12 atoms): from 23 s (25 k-points, cell with vacuum) to 74 s (128 k-points) on 16 vCPUs (AMD EPYC), summing to 2.2 min.", "Together these used 3.4 vCPU-hours.", "These runs were for 2 cuts of its faces together."]}}